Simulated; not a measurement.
{"formula": "HfVRu2", "space_group": "Fm-3m", "property": "Bader charges", "method": {"name": "r²SCAN, with Bader's analysis of the density", "program": "our DFT code", "known_error": "In our tests on over 100 crystals, our DFT code's and VASP's mean charges of an element differed by 0.01 e in the median, and by about 0.3 e at most, in perchlorates, where our DFT code's match a calculation with all the electrons."}, "notes": ["A Bader charge is not an oxidation state: in a salt it's usually smaller, and in an alloy it also counts how the atoms share the space.", "Our own script averages the atoms' charges, and gives any maximum of the density on a bond between two like atoms of a non-metal or metalloid to those atoms.", "Electrons between the atoms, as in an electride, count as an atom's unless the density has a maximum there.", "The values leave out spin–orbit coupling.", "The remaining notes are on the crystal's structure and ground state.", "r²SCAN can give a metal moments that are too large, or that the real one lacks, and can choose the wrong order."], "caution": "The crystal's structure or ground state is in some doubt; see the notes after the results.", "structure": {"cell": {"a": 6.245}, "sites": [["Hf", "4a", 0, 0, 0], ["V", "4b", 0.5, 0.5, 0.5], ["Ru", "8c", 0.25, 0.25, 0.25]], "relaxed_in": "r²SCAN", "starting_structure": "a calculated one from the Alexandria database"}, "values": {"mean_charges_e": {"Hf": 1.57, "V": 1.07, "Ru": -1.32}, "mean_basin_volumes_Å3": {"Hf": 12.1, "V": 10.3, "Ru": 19.2}}, "ground_state": {"method": "r²SCAN", "program": "our DFT code", "energy_above_hull_meV_per_atom": 98, "magnetic_order": "antiferromagnetic"}, "repeats": [{"of": "Bader's analysis", "report": ["The program critic2 divided VASP's r²SCAN density of our DFT code's structure among the atoms by Bader's method.", "Bader charges, in e, as each element's mean: Hf +1.53, V +1.03 and Ru −1.28."]}], "notes_on_the_results": {"notes": ["The remaining notes are on the crystal's structure and ground state.", "In its magnetic order, a distortion strains the crystal by up to 0.9%, which is averaged out in the structure that is given."]}, "run_times": {"this_property": ["Our DFT code, r²SCAN single point with Bader charges (16 atoms, 864 k-points, spin-polarised): 37 s on 16 vCPUs (AMD EPYC)."]}}